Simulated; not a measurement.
{"formula": "Ti2NiIrCu2Ga2", "space_group": "P-4m2", "property": "plasma frequency and Fermi velocity", "method": {"name": "r²SCAN", "program": "The DFT code and BoltzTraP2 26.3.1", "known_error": "In our tests on 28 metals, its plasma frequencies missed the measured ones by 13% in the median and were mostly too high, most of all in the magnets Fe and FeSn, at 1.7 and 2.6 times the measured."}, "notes": ["BoltzTraP2 interpolated the bands from 450 irreducible k-points. The sums over the Fermi surface are at 300 K, without spin–orbit coupling. The plasma frequency is Drude's, unscreened. All electrons are taken to have one mean free path λ, which isn't calculated. Correlations that make electrons heavier are left out."], "structure": {"cell": {"a": 4.201, "c": 6.071}, "sites": [["Ti", "2g", 0, 0.5, 0.2459], ["Ni", "1a", 0, 0, 0], ["Ir", "1c", 0.5, 0.5, 0.5], ["Cu", "1b", 0.5, 0.5, 0], ["Cu", "1d", 0, 0, 0.5], ["Ga", "2g", 0, 0.5, 0.7634]], "relaxed_in": "r²SCAN", "starting_structure": "a calculated one from the Open Quantum Materials Database"}, "values": {"plasma_frequency_eV": 3.25, "rms_fermi_velocity_1e5_m_per_s": 2.98, "resistivity_times_mean_free_path_1e-16_ohm_m2": 14.4, "lowest_plasma_frequency_eV": 3.13, "highest_plasma_frequency_eV": 3.47, "resistivity_times_mean_free_path_along_best_axis_1e-16_ohm_m2": 13.1, "resistivity_times_mean_free_path_along_worst_axis_1e-16_ohm_m2": 15.1}, "ground_state": {"method": "r²SCAN", "program": "dft", "energy_above_hull_meV_per_atom": 77, "magnetic_order": "none"}, "notes_on_the_results": {"notes": ["The plasma frequency is 3.13 eV in the ab plane and 3.47 along c, with a root mean square of 3.25. On their own k-mesh, these sums have 0.61 states per eV and atom at the Fermi level.", "The resistivity times λ is 15.1 × 10⁻¹⁶ Ω m² in the ab plane and 13.1 along c, with a harmonic mean of 14.4."]}, "run_times": {"this_property": ["r²SCAN single point with band energies, 2 runs (8 atoms, 392 k-points): 22 s (bands at 75 k-points) and 33 s (bands at 189 k-points) on 4 vCPUs (AMD EPYC).", "r²SCAN single point with band energies, 3 runs (8 atoms, 392 k-points): from 15 s to 21 s (both of those: bands at 320 k-points) on 16 vCPUs (AMD EPYC), summing to 54 s.", "BoltzTraP2, band interpolation and Boltzmann transport, 3 runs (8 atoms, 5 bands): from 3 s (75 irreducible k-points) to 6 s (450 irreducible k-points) on 4 vCPUs, summing to 12 s.", "Together these used 19 vCPU-minutes."]}}